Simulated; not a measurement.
{"material": "amorphous Hf₀.₈Nb₀.₂O₂.₁ on GaN", "family": "amorphous insulators on GaN and silicon carbide", "design": {"channel": "GaN", "host": "Hf", "guest": "Nb", "share": 0.2, "nitrogen": 0}, "what": "one periodic stack of amorphous Hf₀.₈Nb₀.₂O₂.₁ and GaN(0001), with two interfaces", "formula": "Ga120Hf24Nb6H18N120O72", "method": "Quenched from the melt with the learned potential PET-MAD, and partly relaxed in r²SCAN with the channel's inner planes held. The barriers use this stack's line-up, HSE06 edges for the channel, and dielectric-dependent PBE0 edges for the vibrating glass. The channel is two mirrored halves, whose backs are capped with hydrogen and face each other across a gap.", "check_against_measurements": {"summary": "Barriers for holes were compared with 18 photoemission values from three groups, mostly of simple oxides on GaN. A change of insulator within one group's values was 0.63 eV off, against 1.03 eV for predicting no change, but among the metal oxides alone it was hardly better than predicting no change. Barriers for electrons failed the same check (1.6 eV off, no better than no change), and oxynitrides, the interface's own dipole and the other properties are unchecked.", "properties": {"barrier for holes": {"bar": "missed, with an error in a change of 0.63 eV, where 0.5 was allowed and predicting no change gives 1.03", "least_change_taken_as_resolved": "0.65 eV"}}, "failed": {"barrier for electrons": "an error in a change of 1.63 eV, against a bar of 0.50 and 1.60 for predicting no change"}}, "known_limit": "Against 12 measured cases on GaN and SiC, ten of this method's conduction edges were within about 0.8 eV, as often high as low. MgO's was about 3 eV too low, and that of an oxide of Al and Ti 1.5 eV too high. So a change in the barrier for electrons between insulators was no better than predicting none.", "caveats": ["By our own rule, a cell is partly crystallised if its cations' strongest Bragg peak is over half a perfect crystal's. Glassy ones have 0.15 to 0.4 of it, and some lie between.", "The hybrid's gaps of these glasses can miss those of real films by about 2 eV either way. Silica's is 9.9 eV against a measured 8.9 (Afanas'ev and Stesmans, 2000), and MgO's barriers on GaN are 2.3 eV for holes and 0.1 for electrons, against a measured 1.2 and 2.8 (Supardan and colleagues, 2019)."], "against_photoemission": "This very pair wasn't compared. In the check's HfO₂ on GaN, the barrier for holes is 0.31 eV above the median of 2 series of measurements (whose values span 1.3 eV). This design may miss by another amount.", "quench_ps": 13.8, "partly_crystallised": false, "strongest_bragg_peak_of_the_cations": 0.265, "barriers_ev": {"electrons": 1.835, "holes": 0.565}, "r2scan_gap_at_one_k_point_ev": 2.006, "largest_force_left_ev_angstrom": 0.153, "structure_from_learned_potential": {"lattice_angstrom": [[9.567, 5.524, 0.0], [-9.567, 5.524, 0.0], [0.0, 0.0, 44.437]], "sites_fractional": [["Ga", 0.9982, 0.4988, 0.6312], ["Ga", 0.1646, 0.8309, 0.6301], ["Ga", 0.9983, 0.9993, 0.6303], ["Ga", 0.1695, 0.3361, 0.6329], ["Ga", 0.334, 0.6668, 0.6293], ["Ga", 0.3307, 0.164, 0.6336], ["Ga", 0.4965, 0.4974, 0.6291], ["Ga", 0.6644, 0.8317, 0.6236], ["Ga", 0.503, 0.0002, 0.6339], ["Ga", 0.6666, 0.3384, 0.6316], ["Ga", 0.8336, 0.668, 0.6301], ["Ga", 0.8325, 0.1706, 0.6343], ["N", 0.1655, 0.6649, 0.6172], ["N", 0.336, 0.9992, 0.6184], ["N", 0.1666, 0.168, 0.6179], ["N", 0.3318, 0.4997, 0.6156], ["N", 0.4994, 0.8356, 0.616], ["N", 0.4964, 0.3284, 0.6175], ["N", 0.6635, 0.6653, 0.6152], ["N", 0.8314, 0.003, 0.6183], ["N", 0.6662, 0.1693, 0.6185], ["N", 0.833, 0.5005, 0.6162], ["N", 0.9995, 0.8342, 0.6158], ["N", 0.0006, 0.3313, 0.6181], ["Ga", 0.1658, 0.6661, 0.5728], ["Ga", 0.3345, 0.0006, 0.5737], ["Ga", 0.168, 0.168, 0.5736], ["Ga", 0.3326, 0.4993, 0.5724], ["Ga", 0.4985, 0.8341, 0.5719], ["Ga", 0.4994, 0.3316, 0.5731], ["Ga", 0.6664, 0.6652, 0.5715], ["Ga", 0.8352, 0.0029, 0.5726], ["Ga", 0.6668, 0.167, 0.574], ["Ga", 0.8331, 0.4996, 0.5727], ["Ga", 0.0, 0.8333, 0.5724], ["Ga", 0.0006, 0.3332, 0.5738], ["N", 0.0, 0.5, 0.5586], ["N", 0.1667, 0.8333, 0.5586], ["N", 0.0, 0.0, 0.5586], ["N", 0.1667, 0.3333, 0.5586], ["N", 0.3333, 0.6667, 0.5586], ["N", 0.3333, 0.1667, 0.5586], ["N", 0.5, 0.5, 0.5586], ["N", 0.6667, 0.8333, 0.5586], ["N", 0.5, 0.0, 0.5586], ["N", 0.6667, 0.3333, 0.5586], ["N", 0.8333, 0.6667, 0.5586], ["N", 0.8333, 0.1667, 0.5586], ["Ga", 0.0, 0.5, 0.5145], ["Ga", 0.1667, 0.8333, 0.5145], ["Ga", 0.0, 0.0, 0.5145], ["Ga", 0.1667, 0.3333, 0.5145], ["Ga", 0.3333, 0.6667, 0.5145], ["Ga", 0.3333, 0.1667, 0.5145], ["Ga", 0.5, 0.5, 0.5145], ["Ga", 0.6667, 0.8333, 0.5145], ["Ga", 0.5, 0.0, 0.5145], ["Ga", 0.6667, 0.3333, 0.5145], ["Ga", 0.8333, 0.6667, 0.5145], ["Ga", 0.8333, 0.1667, 0.5145], ["N", 0.1667, 0.6667, 0.5001], ["N", 0.3333, 1.0, 0.5001], ["N", 0.1667, 0.1667, 0.5001], ["N", 0.3333, 0.5, 0.5001], ["N", 0.5, 0.8333, 0.5001], ["N", 0.5, 0.3333, 0.5001], ["N", 0.6667, 0.6667, 0.5001], ["N", 0.8333, 1.0, 0.5001], ["N", 0.6667, 0.1667, 0.5001], ["N", 0.8333, 0.5, 0.5001], ["N", 0.0, 0.8333, 0.5001], ["N", 1.0, 0.3333, 0.5001], ["Ga", 0.1667, 0.6667, 0.4561], ["Ga", 0.3333, 1.0, 0.4561], ["Ga", 0.1667, 0.1667, 0.4561], ["Ga", 0.3333, 0.5, 0.4561], ["Ga", 0.5, 0.8333, 0.4561], ["Ga", 0.5, 0.3333, 0.4561], ["Ga", 0.6667, 0.6667, 0.4561], ["Ga", 0.8333, 1.0, 0.4561], ["Ga", 0.6667, 0.1667, 0.4561], ["Ga", 0.8333, 0.5, 0.4561], ["Ga", 0.0, 0.8333, 0.4561], ["Ga", 1.0, 0.3333, 0.4561], ["N", 0.0, 0.5, 0.4417], ["N", 0.1667, 0.8333, 0.4417], ["N", 0.0, 0.0, 0.4417], ["N", 0.1667, 0.3333, 0.4417], ["N", 0.3333, 0.6667, 0.4417], ["N", 0.3333, 0.1667, 0.4417], ["N", 0.5, 0.5, 0.4417], ["N", 0.6667, 0.8333, 0.4417], ["N", 0.5, 0.0, 0.4417], ["N", 0.6667, 0.3333, 0.4417], ["N", 0.8333, 0.6667, 0.4417], ["N", 0.8333, 0.1667, 0.4417], ["Ga", 0.0, 0.5, 0.3976], ["Ga", 0.1667, 0.8333, 0.3976], ["Ga", 0.0, 0.0, 0.3976], ["Ga", 0.1667, 0.3333, 0.3976], ["Ga", 0.3333, 0.6667, 0.3976], ["Ga", 0.3333, 0.1667, 0.3976], ["Ga", 0.5, 0.5, 0.3976], ["Ga", 0.6667, 0.8333, 0.3976], ["Ga", 0.5, 0.0, 0.3976], ["Ga", 0.6667, 0.3333, 0.3976], ["Ga", 0.8333, 0.6667, 0.3976], ["Ga", 0.8333, 0.1667, 0.3976], ["N", 0.1667, 0.6667, 0.3832], ["N", 0.3333, 1.0, 0.3832], ["N", 0.1667, 0.1667, 0.3832], ["N", 0.3333, 0.5, 0.3832], ["N", 0.5, 0.8333, 0.3832], ["N", 0.5, 0.3333, 0.3832], ["N", 0.6667, 0.6667, 0.3832], ["N", 0.8333, 1.0, 0.3832], ["N", 0.6667, 0.1667, 0.3832], ["N", 0.8333, 0.5, 0.3832], ["N", 0.0, 0.8333, 0.3832], ["N", 1.0, 0.3333, 0.3832], ["H", 0.3333, 1.0, 0.3603], ["H", 0.1667, 0.1667, 0.3603], ["H", 0.3333, 0.5, 0.3603], ["H", 0.5, 0.8333, 0.3603], ["H", 0.6667, 0.6667, 0.3603], ["H", 0.6667, 0.1667, 0.3603], ["H", 0.8333, 0.5, 0.3603], ["H", 0.0, 0.8333, 0.3603], ["H", 1.0, 0.3333, 0.3603], ["Ga", 0.9989, 0.4996, 0.9993], ["Ga", 0.1678, 0.8333, 0.0009], ["Ga", 0.9961, 0.9981, 0.9996], ["Ga", 0.1633, 0.3276, 0.001], ["Ga", 0.3326, 0.6662, 0.0014], ["Ga", 0.3316, 0.1646, 0.0001], ["Ga", 0.4991, 0.4992, 0.0006], ["Ga", 0.6683, 0.8364, 0.9993], ["Ga", 0.5005, 0.0012, 0.0012], ["Ga", 0.6659, 0.333, 0.9993], ["Ga", 0.8305, 0.6646, 0.0005], ["Ga", 0.8342, 0.1692, 0.9992], ["N", 0.1656, 0.6641, 0.0149], ["N", 0.3334, 1.0, 0.015], ["N", 0.1643, 0.1622, 0.0148], ["N", 0.3314, 0.4968, 0.0144], ["N", 0.5009, 0.8335, 0.0146], ["N", 0.4989, 0.3327, 0.0141], ["N", 0.6646, 0.6678, 0.0139], ["N", 0.832, 0.0021, 0.0142], ["N", 0.6676, 0.1682, 0.0144], ["N", 0.8314, 0.4985, 0.0146], ["N", 0.9974, 0.8324, 0.0142], ["N", 0.0008, 0.3345, 0.0143], ["Ga", 0.1662, 0.6659, 0.0585], ["Ga", 0.3334, 1.0, 0.0586], ["Ga", 0.1665, 0.1657, 0.0585], ["Ga", 0.3331, 0.4993, 0.0585], ["Ga", 0.5007, 0.8335, 0.0585], ["Ga", 0.5002, 0.333, 0.0582], ["Ga", 0.6667, 0.6671, 0.0583], ["Ga", 0.8334, 0.0006, 0.0582], ["Ga", 0.6673, 0.1673, 0.0583], ["Ga", 0.8333, 0.4995, 0.0583], ["Ga", 0.9997, 0.8334, 0.0582], ["Ga", 0.0001, 0.3336, 0.0582], ["N", 0.0, 0.5, 0.0728], ["N", 0.1667, 0.8333, 0.0728], ["N", 0.0, 0.0, 0.0728], ["N", 0.1667, 0.3333, 0.0728], ["N", 0.3333, 0.6667, 0.0728], ["N", 0.3333, 0.1667, 0.0728], ["N", 0.5, 0.5, 0.0728], ["N", 0.6667, 0.8333, 0.0728], ["N", 0.5, 0.0, 0.0728], ["N", 0.6667, 0.3333, 0.0728], ["N", 0.8333, 0.6667, 0.0728], ["N", 0.8333, 0.1667, 0.0728], ["Ga", 0.0, 0.5, 0.1169], ["Ga", 0.1667, 0.8333, 0.1169], ["Ga", 0.0, 0.0, 0.1169], ["Ga", 0.1667, 0.3333, 0.1169], ["Ga", 0.3333, 0.6667, 0.1169], ["Ga", 0.3333, 0.1667, 0.1169], ["Ga", 0.5, 0.5, 0.1169], ["Ga", 0.6667, 0.8333, 0.1169], ["Ga", 0.5, 0.0, 0.1169], ["Ga", 0.6667, 0.3333, 0.1169], ["Ga", 0.8333, 0.6667, 0.1169], ["Ga", 0.8333, 0.1667, 0.1169], ["N", 0.1667, 0.6667, 0.1313], ["N", 0.3333, 1.0, 0.1313], ["N", 0.1667, 0.1667, 0.1313], ["N", 0.3333, 0.5, 0.1313], ["N", 0.5, 0.8333, 0.1313], ["N", 0.5, 0.3333, 0.1313], ["N", 0.6667, 0.6667, 0.1313], ["N", 0.8333, 1.0, 0.1313], ["N", 0.6667, 0.1667, 0.1313], ["N", 0.8333, 0.5, 0.1313], ["N", 0.0, 0.8333, 0.1313], ["N", 1.0, 0.3333, 0.1313], ["Ga", 0.1667, 0.6667, 0.1753], ["Ga", 0.3333, 1.0, 0.1753], ["Ga", 0.1667, 0.1667, 0.1753], ["Ga", 0.3333, 0.5, 0.1753], ["Ga", 0.5, 0.8333, 0.1753], ["Ga", 0.5, 0.3333, 0.1753], ["Ga", 0.6667, 0.6667, 0.1753], ["Ga", 0.8333, 1.0, 0.1753], ["Ga", 0.6667, 0.1667, 0.1753], ["Ga", 0.8333, 0.5, 0.1753], ["Ga", 0.0, 0.8333, 0.1753], ["Ga", 1.0, 0.3333, 0.1753], ["N", 0.0, 0.5, 0.1897], ["N", 0.1667, 0.8333, 0.1897], ["N", 0.0, 0.0, 0.1897], ["N", 0.1667, 0.3333, 0.1897], ["N", 0.3333, 0.6667, 0.1897], ["N", 0.3333, 0.1667, 0.1897], ["N", 0.5, 0.5, 0.1897], ["N", 0.6667, 0.8333, 0.1897], ["N", 0.5, 0.0, 0.1897], ["N", 0.6667, 0.3333, 0.1897], ["N", 0.8333, 0.6667, 0.1897], ["N", 0.8333, 0.1667, 0.1897], ["Ga", 0.0, 0.5, 0.2338], ["Ga", 0.1667, 0.8333, 0.2338], ["Ga", 0.0, 0.0, 0.2338], ["Ga", 0.1667, 0.3333, 0.2338], ["Ga", 0.3333, 0.6667, 0.2338], ["Ga", 0.3333, 0.1667, 0.2338], ["Ga", 0.5, 0.5, 0.2338], ["Ga", 0.6667, 0.8333, 0.2338], ["Ga", 0.5, 0.0, 0.2338], ["Ga", 0.6667, 0.3333, 0.2338], ["Ga", 0.8333, 0.6667, 0.2338], ["Ga", 0.8333, 0.1667, 0.2338], ["N", 0.1667, 0.6667, 0.2482], ["N", 0.3333, 1.0, 0.2482], ["N", 0.1667, 0.1667, 0.2482], ["N", 0.3333, 0.5, 0.2482], ["N", 0.5, 0.8333, 0.2482], ["N", 0.5, 0.3333, 0.2482], ["N", 0.6667, 0.6667, 0.2482], ["N", 0.8333, 1.0, 0.2482], ["N", 0.6667, 0.1667, 0.2482], ["N", 0.8333, 0.5, 0.2482], ["N", 0.0, 0.8333, 0.2482], ["N", 1.0, 0.3333, 0.2482], ["H", 0.3333, 1.0, 0.2711], ["H", 0.1667, 0.1667, 0.2711], ["H", 0.3333, 0.5, 0.2711], ["H", 0.5, 0.8333, 0.2711], ["H", 0.6667, 0.6667, 0.2711], ["H", 0.6667, 0.1667, 0.2711], ["H", 0.8333, 0.5, 0.2711], ["H", 0.0, 0.8333, 0.2711], ["H", 1.0, 0.3333, 0.2711], ["O", 0.1509, 0.0942, 0.862], ["O", 0.8514, 0.2085, 0.9584], ["Hf", 0.077, 0.8863, 0.8758], ["Hf", 0.541, 0.8429, 0.8115], ["O", 0.3555, 0.2575, 0.8269], ["Hf", 0.1345, 0.7409, 0.8142], ["O", 0.4106, 0.6465, 0.9077], ["O", 0.7395, 0.9811, 0.728], ["O", 0.8959, 0.8952, 0.864], ["O", 0.9853, 0.0116, 0.9583], ["O", 0.6809, 0.3684, 0.6747], ["O", 0.177, 0.3168, 0.9591], ["O", 0.6539, 0.3292, 0.9572], ["O", 0.5359, 0.9821, 0.674], ["Nb", 0.8233, 0.3435, 0.6945], ["O", 0.971, 0.4786, 0.6722], ["O", 0.8043, 0.6838, 0.7278], ["O", 0.2197, 0.4973, 0.7914], ["O", 0.6491, 0.1822, 0.724], ["O", 0.4361, 0.7642, 0.8533], ["Nb", 0.0284, 0.3607, 0.8039], ["Hf", 0.5523, 0.6874, 0.8735], ["O", 0.3398, 0.804, 0.8014], ["Hf", 0.8559, 0.8052, 0.8211], ["Hf", 0.004, 0.6856, 0.9364], ["O", 0.5982, 0.0153, 0.8403], ["O", 0.0866, 0.7059, 0.8951], ["O", 0.9138, 0.0101, 0.8147], ["Hf", 0.965, 0.7528, 0.7564], ["O", 0.8023, 0.8227, 0.7743], ["Hf", 0.5013, 0.8367, 0.9338], ["O", 0.488, 0.1527, 0.8615], ["O", 0.0758, 0.5558, 0.8343], ["O", 0.6702, 0.1913, 0.9122], ["O", 0.4924, 0.4901, 0.6703], ["Hf", 0.624, 0.6238, 0.7603], ["Hf", 0.9486, 0.5245, 0.8699], ["O", 0.3015, 0.1286, 0.6753], ["O", 0.4981, 0.7176, 0.774], ["O", 0.8297, 0.5047, 0.9122], ["Nb", 0.1398, 0.9743, 0.6909], ["O", 0.8678, 0.4292, 0.7318], ["Hf", 0.3644, 0.2438, 0.8709], ["Hf", 0.3474, 0.4217, 0.818], ["O", 0.0033, 0.994, 0.6718], ["O", 0.5305, 0.6062, 0.7188], ["Hf", 0.9825, 0.1201, 0.8542], ["O", 0.2599, 0.5471, 0.7277], ["Hf", 0.3308, 0.4824, 0.9359], ["O", 0.8809, 0.2318, 0.837], ["O", 0.6837, 0.6658, 0.9046], ["O", 0.6488, 0.7483, 0.8305], ["Hf", 0.8269, 0.8992, 0.9216], ["Hf", 0.1555, 0.1422, 0.9314], ["Hf", 0.4217, 0.9428, 0.8638], ["O", 0.3677, 0.6726, 0.6702], ["Nb", 0.5861, 0.9983, 0.7151], ["O", 0.6115, 0.434, 0.7383], ["Hf", 0.6634, 0.5409, 0.6977], ["O", 0.0362, 0.8455, 0.797], ["O", 0.2331, 0.888, 0.8477], ["O", 0.6505, 0.8819, 0.9005], ["O", 0.2682, 0.3205, 0.9061], ["O", 0.9821, 0.8496, 0.9165], ["O", 0.8276, 0.1908, 0.6759], ["O", 0.8178, 0.6513, 0.9588], ["O", 0.2085, 0.3732, 0.6737], ["O", 0.8894, 0.3973, 0.7925], ["Hf", 0.6575, 0.4998, 0.9292], ["O", 0.9676, 0.0916, 0.9041], ["O", 0.6759, 0.8563, 0.957], ["O", 0.9602, 0.7152, 0.8462], ["O", 0.4395, 0.4854, 0.8588], ["O", 0.2737, 0.0709, 0.9051], ["O", 0.514, 0.3263, 0.9077], ["O", 0.1468, 0.8312, 0.6716], ["O", 0.805, 0.6655, 0.6694], ["O", 0.3545, 0.6629, 0.96], ["O", 0.5008, 0.9995, 0.9597], ["O", 0.977, 0.5017, 0.9579], ["Hf", 0.7285, 0.3944, 0.7671], ["Nb", 0.3498, 0.5301, 0.694], ["O", 0.4217, 0.8663, 0.7349], ["O", 0.0941, 0.927, 0.7316], ["O", 0.112, 0.691, 0.7673], ["Hf", 0.6846, 0.2278, 0.8334], ["Hf", 0.4704, 0.134, 0.9288], ["Hf", 0.836, 0.0236, 0.7696], ["O", 0.1599, 0.8135, 0.9607], ["O", 0.4958, 0.4966, 0.9572], ["O", 0.4224, 0.9365, 0.908], ["O", 0.7633, 0.4105, 0.8531], ["Hf", 0.3053, 0.6882, 0.7608], ["O", 0.495, 0.4837, 0.7882], ["O", 0.1335, 0.3017, 0.8332], ["O", 0.325, 0.155, 0.9584], ["Nb", 0.8353, 0.3231, 0.9297], ["O", 0.9632, 0.3795, 0.8978], ["O", 0.6734, 0.0081, 0.7868], ["O", 0.7925, 0.5921, 0.7834], ["O", 0.9882, 0.2247, 0.7742], ["O", 0.6108, 0.2472, 0.7954]]}, "structure_after_r2scan": {"lattice_angstrom": [[9.567, 5.524, 0.0], [-9.567, 5.524, 0.0], [0.0, 0.0, 44.437]], "sites_fractional": [["Ga", 0.0022, 0.5008, 0.6304], ["Ga", 0.1677, 0.8314, 0.6296], ["Ga", 0.0014, 0.9993, 0.6313], ["Ga", 0.1723, 0.3368, 0.633], ["Ga", 0.337, 0.6675, 0.6294], ["Ga", 0.3324, 0.1625, 0.6347], ["Ga", 0.4987, 0.4982, 0.629], ["Ga", 0.6676, 0.8326, 0.6248], ["Ga", 0.5073, 0.0016, 0.6349], ["Ga", 0.67, 0.339, 0.6315], ["Ga", 0.837, 0.6684, 0.6301], ["Ga", 0.8361, 0.1737, 0.635], ["N", 0.1694, 0.666, 0.6165], ["N", 0.34, 0.9999, 0.6185], ["N", 0.1694, 0.1681, 0.6182], ["N", 0.3342, 0.5006, 0.6153], ["N", 0.5031, 0.8375, 0.6165], ["N", 0.4986, 0.3283, 0.6178], ["N", 0.6664, 0.6665, 0.6152], ["N", 0.8346, 0.0046, 0.6188], ["N", 0.6693, 0.17, 0.6186], ["N", 0.8359, 0.5008, 0.6158], ["N", 0.0024, 0.8353, 0.6156], ["N", 0.0035, 0.3326, 0.6178], ["Ga", 0.1664, 0.6663, 0.5727], ["Ga", 0.3353, 0.001, 0.5741], ["Ga", 0.1682, 0.1678, 0.574], ["Ga", 0.3326, 0.4994, 0.5724], ["Ga", 0.4991, 0.8346, 0.5723], ["Ga", 0.4994, 0.3312, 0.5735], ["Ga", 0.6667, 0.6655, 0.5717], ["Ga", 0.8354, 0.0029, 0.5731], ["Ga", 0.667, 0.167, 0.5742], ["Ga", 0.8335, 0.4997, 0.5726], ["Ga", 0.0002, 0.8336, 0.5725], ["Ga", 0.0008, 0.3329, 0.5738], ["N", 0.0, 0.5, 0.5586], ["N", 0.1667, 0.8333, 0.5586], ["N", 0.0, 0.0, 0.5586], ["N", 0.1667, 0.3333, 0.5586], ["N", 0.3333, 0.6667, 0.5586], ["N", 0.3333, 0.1667, 0.5586], ["N", 0.5, 0.5, 0.5586], ["N", 0.6667, 0.8333, 0.5586], ["N", 0.5, 0.0, 0.5586], ["N", 0.6667, 0.3333, 0.5586], ["N", 0.8333, 0.6667, 0.5586], ["N", 0.8333, 0.1667, 0.5586], ["Ga", 0.0, 0.5, 0.5145], ["Ga", 0.1667, 0.8333, 0.5145], ["Ga", 0.0, 0.0, 0.5145], ["Ga", 0.1667, 0.3333, 0.5145], ["Ga", 0.3333, 0.6667, 0.5145], ["Ga", 0.3333, 0.1667, 0.5145], ["Ga", 0.5, 0.5, 0.5145], ["Ga", 0.6667, 0.8333, 0.5145], ["Ga", 0.5, 0.0, 0.5145], ["Ga", 0.6667, 0.3333, 0.5145], ["Ga", 0.8333, 0.6667, 0.5145], ["Ga", 0.8333, 0.1667, 0.5145], ["N", 0.1667, 0.6667, 0.5001], ["N", 0.3333, 1.0, 0.5001], ["N", 0.1667, 0.1667, 0.5001], ["N", 0.3333, 0.5, 0.5001], ["N", 0.5, 0.8333, 0.5001], ["N", 0.5, 0.3333, 0.5001], ["N", 0.6667, 0.6667, 0.5001], ["N", 0.8333, 1.0, 0.5001], ["N", 0.6667, 0.1667, 0.5001], ["N", 0.8333, 0.5, 0.5001], ["N", 0.0, 0.8333, 0.5001], ["N", 1.0, 0.3333, 0.5001], ["Ga", 0.1667, 0.6667, 0.4561], ["Ga", 0.3333, 1.0, 0.4561], ["Ga", 0.1667, 0.1667, 0.4561], ["Ga", 0.3333, 0.5, 0.4561], ["Ga", 0.5, 0.8333, 0.4561], ["Ga", 0.5, 0.3333, 0.4561], ["Ga", 0.6667, 0.6667, 0.4561], ["Ga", 0.8333, 1.0, 0.4561], ["Ga", 0.6667, 0.1667, 0.4561], ["Ga", 0.8333, 0.5, 0.4561], ["Ga", 0.0, 0.8333, 0.4561], ["Ga", 1.0, 0.3333, 0.4561], ["N", 0.0, 0.5, 0.4417], ["N", 0.1667, 0.8333, 0.4417], ["N", 0.0, 0.0, 0.4417], ["N", 0.1667, 0.3333, 0.4417], ["N", 0.3333, 0.6667, 0.4417], ["N", 0.3333, 0.1667, 0.4417], ["N", 0.5, 0.5, 0.4417], ["N", 0.6667, 0.8333, 0.4417], ["N", 0.5, 0.0, 0.4417], ["N", 0.6667, 0.3333, 0.4417], ["N", 0.8333, 0.6667, 0.4417], ["N", 0.8333, 0.1667, 0.4417], ["Ga", 0.0, 0.5, 0.3976], ["Ga", 0.1667, 0.8333, 0.3976], ["Ga", 0.0, 0.0, 0.3976], ["Ga", 0.1667, 0.3333, 0.3976], ["Ga", 0.3333, 0.6667, 0.3976], ["Ga", 0.3333, 0.1667, 0.3976], ["Ga", 0.5, 0.5, 0.3976], ["Ga", 0.6667, 0.8333, 0.3976], ["Ga", 0.5, 0.0, 0.3976], ["Ga", 0.6667, 0.3333, 0.3976], ["Ga", 0.8333, 0.6667, 0.3976], ["Ga", 0.8333, 0.1667, 0.3976], ["N", 0.1667, 0.6667, 0.3832], ["N", 0.3333, 1.0, 0.3832], ["N", 0.1667, 0.1667, 0.3832], ["N", 0.3333, 0.5, 0.3832], ["N", 0.5, 0.8333, 0.3832], ["N", 0.5, 0.3333, 0.3832], ["N", 0.6667, 0.6667, 0.3832], ["N", 0.8333, 1.0, 0.3832], ["N", 0.6667, 0.1667, 0.3832], ["N", 0.8333, 0.5, 0.3832], ["N", 0.0, 0.8333, 0.3832], ["N", 1.0, 0.3333, 0.3832], ["H", 0.3333, 1.0, 0.3603], ["H", 0.1667, 0.1667, 0.3603], ["H", 0.3333, 0.5, 0.3603], ["H", 0.5, 0.8333, 0.3603], ["H", 0.6667, 0.6667, 0.3603], ["H", 0.6667, 0.1667, 0.3603], ["H", 0.8333, 0.5, 0.3603], ["H", 0.0, 0.8333, 0.3603], ["H", 1.0, 0.3333, 0.3603], ["Ga", 0.997, 0.4991, 0.9991], ["Ga", 0.1659, 0.8328, 0.0004], ["Ga", 0.994, 0.9967, 0.0001], ["Ga", 0.1626, 0.3286, 0.0014], ["Ga", 0.3308, 0.6653, 0.0013], ["Ga", 0.3313, 0.1645, 0.9993], ["Ga", 0.4978, 0.4991, 0.0007], ["Ga", 0.6661, 0.8352, 0.9998], ["Ga", 0.4982, 0.001, 0.0001], ["Ga", 0.6668, 0.3345, 0.9997], ["Ga", 0.83, 0.6644, 0.0004], ["Ga", 0.8328, 0.1689, 0.9992], ["N", 0.1641, 0.6638, 0.0146], ["N", 0.3319, 0.9996, 0.0147], ["N", 0.1635, 0.1621, 0.0145], ["N", 0.3311, 0.4972, 0.0147], ["N", 0.4989, 0.8335, 0.0144], ["N", 0.4983, 0.3326, 0.014], ["N", 0.6638, 0.6671, 0.0141], ["N", 0.8305, 0.0019, 0.0144], ["N", 0.6657, 0.1675, 0.0141], ["N", 0.832, 0.4995, 0.015], ["N", 0.9964, 0.8321, 0.0144], ["N", 0.9993, 0.3344, 0.0144], ["Ga", 0.1658, 0.6659, 0.0583], ["Ga", 0.3332, 0.0, 0.0583], ["Ga", 0.1664, 0.1657, 0.0583], ["Ga", 0.3331, 0.4996, 0.0586], ["Ga", 0.5002, 0.8338, 0.0582], ["Ga", 0.4999, 0.3329, 0.058], ["Ga", 0.6665, 0.667, 0.0582], ["Ga", 0.833, 0.0007, 0.0582], ["Ga", 0.6667, 0.1669, 0.058], ["Ga", 0.8334, 0.4999, 0.0583], ["Ga", 0.9996, 0.8333, 0.0582], ["Ga", 0.9997, 0.3338, 0.0582], ["N", 0.0, 0.5, 0.0728], ["N", 0.1667, 0.8333, 0.0728], ["N", 0.0, 0.0, 0.0728], ["N", 0.1667, 0.3333, 0.0728], ["N", 0.3333, 0.6667, 0.0728], ["N", 0.3333, 0.1667, 0.0728], ["N", 0.5, 0.5, 0.0728], ["N", 0.6667, 0.8333, 0.0728], ["N", 0.5, 0.0, 0.0728], ["N", 0.6667, 0.3333, 0.0728], ["N", 0.8333, 0.6667, 0.0728], ["N", 0.8333, 0.1667, 0.0728], ["Ga", 0.0, 0.5, 0.1169], ["Ga", 0.1667, 0.8333, 0.1169], ["Ga", 0.0, 0.0, 0.1169], ["Ga", 0.1667, 0.3333, 0.1169], ["Ga", 0.3333, 0.6667, 0.1169], ["Ga", 0.3333, 0.1667, 0.1169], ["Ga", 0.5, 0.5, 0.1169], ["Ga", 0.6667, 0.8333, 0.1169], ["Ga", 0.5, 0.0, 0.1169], ["Ga", 0.6667, 0.3333, 0.1169], ["Ga", 0.8333, 0.6667, 0.1169], ["Ga", 0.8333, 0.1667, 0.1169], ["N", 0.1667, 0.6667, 0.1313], ["N", 0.3333, 1.0, 0.1313], ["N", 0.1667, 0.1667, 0.1313], ["N", 0.3333, 0.5, 0.1313], ["N", 0.5, 0.8333, 0.1313], ["N", 0.5, 0.3333, 0.1313], ["N", 0.6667, 0.6667, 0.1313], ["N", 0.8333, 1.0, 0.1313], ["N", 0.6667, 0.1667, 0.1313], ["N", 0.8333, 0.5, 0.1313], ["N", 0.0, 0.8333, 0.1313], ["N", 1.0, 0.3333, 0.1313], ["Ga", 0.1667, 0.6667, 0.1753], ["Ga", 0.3333, 1.0, 0.1753], ["Ga", 0.1667, 0.1667, 0.1753], ["Ga", 0.3333, 0.5, 0.1753], ["Ga", 0.5, 0.8333, 0.1753], ["Ga", 0.5, 0.3333, 0.1753], ["Ga", 0.6667, 0.6667, 0.1753], ["Ga", 0.8333, 1.0, 0.1753], ["Ga", 0.6667, 0.1667, 0.1753], ["Ga", 0.8333, 0.5, 0.1753], ["Ga", 0.0, 0.8333, 0.1753], ["Ga", 1.0, 0.3333, 0.1753], ["N", 0.0, 0.5, 0.1897], ["N", 0.1667, 0.8333, 0.1897], ["N", 0.0, 0.0, 0.1897], ["N", 0.1667, 0.3333, 0.1897], ["N", 0.3333, 0.6667, 0.1897], ["N", 0.3333, 0.1667, 0.1897], ["N", 0.5, 0.5, 0.1897], ["N", 0.6667, 0.8333, 0.1897], ["N", 0.5, 0.0, 0.1897], ["N", 0.6667, 0.3333, 0.1897], ["N", 0.8333, 0.6667, 0.1897], ["N", 0.8333, 0.1667, 0.1897], ["Ga", 0.0, 0.5, 0.2338], ["Ga", 0.1667, 0.8333, 0.2338], ["Ga", 0.0, 0.0, 0.2338], ["Ga", 0.1667, 0.3333, 0.2338], ["Ga", 0.3333, 0.6667, 0.2338], ["Ga", 0.3333, 0.1667, 0.2338], ["Ga", 0.5, 0.5, 0.2338], ["Ga", 0.6667, 0.8333, 0.2338], ["Ga", 0.5, 0.0, 0.2338], ["Ga", 0.6667, 0.3333, 0.2338], ["Ga", 0.8333, 0.6667, 0.2338], ["Ga", 0.8333, 0.1667, 0.2338], ["N", 0.1667, 0.6667, 0.2482], ["N", 0.3333, 1.0, 0.2482], ["N", 0.1667, 0.1667, 0.2482], ["N", 0.3333, 0.5, 0.2482], ["N", 0.5, 0.8333, 0.2482], ["N", 0.5, 0.3333, 0.2482], ["N", 0.6667, 0.6667, 0.2482], ["N", 0.8333, 1.0, 0.2482], ["N", 0.6667, 0.1667, 0.2482], ["N", 0.8333, 0.5, 0.2482], ["N", 0.0, 0.8333, 0.2482], ["N", 1.0, 0.3333, 0.2482], ["H", 0.3333, 1.0, 0.2711], ["H", 0.1667, 0.1667, 0.2711], ["H", 0.3333, 0.5, 0.2711], ["H", 0.5, 0.8333, 0.2711], ["H", 0.6667, 0.6667, 0.2711], ["H", 0.6667, 0.1667, 0.2711], ["H", 0.8333, 0.5, 0.2711], ["H", 0.0, 0.8333, 0.2711], ["H", 1.0, 0.3333, 0.2711], ["O", 0.1535, 0.0882, 0.8594], ["O", 0.8456, 0.2029, 0.9584], ["Hf", 0.0724, 0.8803, 0.8764], ["Hf", 0.5447, 0.8468, 0.812], ["O", 0.3728, 0.2613, 0.8289], ["Hf", 0.1275, 0.7291, 0.8134], ["O", 0.409, 0.6426, 0.9073], ["O", 0.7415, 0.9829, 0.7282], ["O", 0.8984, 0.8907, 0.8616], ["O", 0.9765, 0.0009, 0.9587], ["O", 0.6906, 0.3716, 0.6742], ["O", 0.1735, 0.319, 0.9598], ["O", 0.6683, 0.3438, 0.9581], ["O", 0.548, 0.9942, 0.6752], ["Nb", 0.8386, 0.3639, 0.6948], ["O", 0.984, 0.4917, 0.6715], ["O", 0.7927, 0.6876, 0.7273], ["O", 0.2266, 0.4964, 0.7905], ["O", 0.6824, 0.2085, 0.7274], ["O", 0.4431, 0.769, 0.853], ["Nb", 0.0383, 0.3577, 0.8029], ["Hf", 0.5546, 0.6884, 0.8739], ["O", 0.3392, 0.7997, 0.8013], ["Hf", 0.8567, 0.7992, 0.8193], ["Hf", 0.9992, 0.6787, 0.9355], ["O", 0.5795, 0.0255, 0.8376], ["O", 0.0805, 0.6958, 0.8941], ["O", 0.933, 0.0073, 0.8121], ["Hf", 0.9556, 0.7019, 0.752], ["O", 0.7807, 0.8142, 0.7764], ["Hf", 0.4942, 0.8305, 0.9339], ["O", 0.4481, 0.1272, 0.8749], ["O", 0.0609, 0.5371, 0.8315], ["O", 0.6585, 0.1861, 0.9138], ["O", 0.4922, 0.4916, 0.6696], ["Hf", 0.6224, 0.623, 0.76], ["Hf", 0.9358, 0.5112, 0.8692], ["O", 0.303, 0.1207, 0.6758], ["O", 0.5014, 0.7186, 0.775], ["O", 0.8204, 0.4996, 0.9102], ["Nb", 0.1395, 0.9617, 0.6912], ["O", 0.8828, 0.4827, 0.7293], ["Hf", 0.355, 0.244, 0.8728], ["Hf", 0.3565, 0.4186, 0.8181], ["O", 0.004, 0.9858, 0.6725], ["O", 0.5249, 0.6056, 0.7185], ["Hf", 0.9878, 0.1102, 0.8534], ["O", 0.2567, 0.5491, 0.7267], ["Hf", 0.327, 0.4795, 0.9356], ["O", 0.8949, 0.2212, 0.8352], ["O", 0.6792, 0.6636, 0.9056], ["O", 0.6529, 0.7535, 0.8313], ["Hf", 0.8177, 0.8861, 0.9232], ["Hf", 0.1434, 0.1398, 0.9326], ["Hf", 0.4106, 0.9357, 0.8635], ["O", 0.3705, 0.6765, 0.67], ["Nb", 0.599, 0.0134, 0.7165], ["O", 0.5997, 0.4206, 0.7344], ["Hf", 0.6612, 0.543, 0.6974], ["O", 0.0181, 0.8094, 0.7917], ["O", 0.2231, 0.8759, 0.8468], ["O", 0.6491, 0.8806, 0.9011], ["O", 0.2545, 0.3158, 0.9057], ["O", 0.962, 0.827, 0.915], ["O", 0.8363, 0.2061, 0.6762], ["O", 0.8152, 0.6506, 0.9589], ["O", 0.2087, 0.3745, 0.6734], ["O", 0.8646, 0.3549, 0.7902], ["Hf", 0.6526, 0.4944, 0.9303], ["O", 0.9662, 0.0771, 0.9033], ["O", 0.6681, 0.8481, 0.9578], ["O", 0.9538, 0.7034, 0.8445], ["O", 0.4392, 0.4881, 0.8591], ["O", 0.2349, 0.0502, 0.9076], ["O", 0.4999, 0.3251, 0.9102], ["O", 0.1487, 0.823, 0.6707], ["O", 0.8099, 0.6646, 0.6691], ["O", 0.3475, 0.6572, 0.9599], ["O", 0.4915, 0.9937, 0.9587], ["O", 0.9734, 0.498, 0.9575], ["Hf", 0.7076, 0.3681, 0.7628], ["Nb", 0.3493, 0.5322, 0.694], ["O", 0.4396, 0.8802, 0.7358], ["O", 0.0894, 0.8923, 0.7299], ["O", 0.1154, 0.6659, 0.7674], ["Hf", 0.7123, 0.2249, 0.8233], ["Hf", 0.4491, 0.1165, 0.9251], ["Hf", 0.8451, 0.0214, 0.7704], ["O", 0.1506, 0.8107, 0.9603], ["O", 0.4919, 0.4964, 0.9577], ["O", 0.4038, 0.9139, 0.9076], ["O", 0.7575, 0.3812, 0.8504], ["Hf", 0.3116, 0.6864, 0.7614], ["O", 0.4953, 0.4769, 0.7867], ["O", 0.1418, 0.2989, 0.8306], ["O", 0.3215, 0.1539, 0.958], ["Nb", 0.825, 0.3174, 0.9303], ["O", 0.9513, 0.3712, 0.8975], ["O", 0.6925, 0.0229, 0.7894], ["O", 0.7825, 0.5708, 0.779], ["O", 0.0002, 0.2243, 0.7725], ["O", 0.5901, 0.2353, 0.7923]]}, "definitions": "The barrier for holes is the channel's valence edge less the insulator's, and that for electrons is the insulator's conduction edge less the channel's. By our own rule, the glass's valence edge passes over one filled level for every 20 anions, which in oxides usually puts it 0.2 to 0.7 eV under the highest, and with nitrogen can put it further. Its conduction edge passes over up to as many empty levels that are spread over fewer than ten atoms.", "run_times": ["r²SCAN and HSE06 on the channel's crystal (4 atoms): 11 s on 16 vCPUs (Intel Xeon).", "melt, quench and vibrations of the glass with PET-MAD, 6 runs (93 atoms): 2,270 to 2,633 s each on 4 vCPUs (AMD EPYC).", "r²SCAN relaxation of the glass in the DFT code, 6 runs (93 atoms): 191 to 855 s each on 16 vCPUs (AMD EPYC, Intel Xeon).", "levels of the glass in the DFT code, once with HSE06 and twice with dielectric-dependent PBE0, 6 runs (93 atoms): 351 to 581 s each on 16 vCPUs (AMD EPYC).", "melt and quench of the insulator on the channel with PET-MAD, 10 runs (270 atoms): 647 to 4,005 s each on 16 vCPUs (AMD EPYC, Intel Xeon).", "r²SCAN relaxation of the stack in the DFT code, 10 runs (360 atoms): 388 to 1,574 s each on 16 vCPUs (AMD EPYC, Intel Xeon)."]}